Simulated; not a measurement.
{"formula": "Ba3SnTeS4", "space_group": "Cmcm", "property": "infrared spectrum", "method": {"name": "r²SCAN+rVV10, from the harmonic vibrations at Γ and the Born charges, with the response to a field in r²SCAN", "program": "dft", "known_error": "In our tests of r²SCAN on 200 measured infrared and Raman lines of 41 crystals, half of the frequencies were within 1.6% and nine in ten within 7%, soft ones worst, but no intensity was compared with a measurement."}, "notes": ["By symmetry, the optical modes are 9Ag + 7B1g + 3B2g + 8B3g, seen in Raman spectra alone; 7B1u + 8B2u + 6B3u, seen in infrared spectra alone; and 3Au, seen in neither.", "Only a few kinds of bond are examined in naming a mode's motion, so it may also stretch others.", "The lines are at their harmonic, transverse frequencies. Stability away from Γ wasn't calculated. Intensities are areas, averaged over directions and for a mole of the formula as it's written. A relative one has the largest as 100, and is null where symmetry forbids the line. Brackets give the direction of the field that is absorbed. Only the main shares of the kinetic energy are given.", "The values leave out spin–orbit coupling.", "The remaining notes are on the crystal's structure and ground state.", "The gap in r²SCAN+rVV10 is typically 20 to 30% too narrow, by our tests.", "With spin–orbit coupling a gap in r²SCAN+rVV10 is usually too narrow, so it needn't be nearer the real one than the gap without."], "structure": {"cell": {"a": 6.968, "b": 16.442, "c": 9.795}, "sites": [["Ba", "4c", 0, 0.0498, 0.25], ["Ba", "8f", 0, 0.3456, 0.0164], ["Sn", "4c", 0, 0.8162, 0.25], ["Te", "4c", 0, 0.504, 0.25], ["S", "8f", 0, 0.1068, 0.5475], ["S", "8g", 0.2264, 0.2313, 0.25]], "relaxed_in": "r²SCAN+rVV10", "starting_structure": "a calculated one from the Open Quantum Materials Database"}, "values": {"infrared_active_lines": 21, "strongest_line_cm-1": 388, "its_intensity_km_per_mol": 470, "total_intensity_km_per_mol": 2619, "highest_polar_longitudinal_frequency_cm-1": 412, "lines": [{"frequency_cm-1": 22, "symmetry": "B3g", "relative_intensity": null, "raman_active": true, "kinetic_energy": "Ba 43%, S 29%"}, {"frequency_cm-1": 28, "symmetry": "B2g", "relative_intensity": null, "raman_active": true, "kinetic_energy": "S 73%, Ba 27%", "motion": "turns SnS₄ groups"}, {"frequency_cm-1": 34, "symmetry": "B1g", "relative_intensity": null, "raman_active": true, "kinetic_energy": "Ba 57%, Te 31%"}, {"frequency_cm-1": 43, "symmetry": "B3u (∥ a)", "relative_intensity": 29, "raman_active": false, "kinetic_energy": "Ba 48%, S 40%"}, {"frequency_cm-1": 47, "symmetry": "Au", "relative_intensity": null, "raman_active": false, "kinetic_energy": "Ba 92%"}, {"frequency_cm-1": 54, "symmetry": "B1g", "relative_intensity": null, "raman_active": true, "kinetic_energy": "Ba 44%, Sn 33%, S 18%"}, {"frequency_cm-1": 58, "symmetry": "B1u (∥ c)", "relative_intensity": 0, "raman_active": false, "kinetic_energy": "Ba 93%"}, {"frequency_cm-1": 58, "symmetry": "Ag", "relative_intensity": null, "raman_active": true, "kinetic_energy": "Ba 67%"}, {"frequency_cm-1": 60, "symmetry": "B2u (∥ b)", "relative_intensity": 1, "raman_active": false, "kinetic_energy": "Ba 59%, Sn 19%"}, {"frequency_cm-1": 63, "symmetry": "B3u (∥ a)", "relative_intensity": 12, "raman_active": false, "kinetic_energy": "Ba 36%, S 25%, Sn 21%"}, {"frequency_cm-1": 67, "symmetry": "B1u (∥ c)", "relative_intensity": 0, "raman_active": false, "kinetic_energy": "Ba 55%, Te 28%"}, {"frequency_cm-1": 67, "symmetry": "Ag", "relative_intensity": null, "raman_active": true, "kinetic_energy": "Ba 66%, Te 23%"}, {"frequency_cm-1": 69, "symmetry": "B3g", "relative_intensity": null, "raman_active": true, "kinetic_energy": "Ba 97%"}, {"frequency_cm-1": 69, "symmetry": "B2g", "relative_intensity": null, "raman_active": true, "kinetic_energy": "Ba 72%, S 28%"}, {"frequency_cm-1": 70, "symmetry": "B1g", "relative_intensity": null, "raman_active": true, "kinetic_energy": "S 40%, Ba 29%, Sn 19%"}, {"frequency_cm-1": 82, "symmetry": "B3g", "relative_intensity": null, "raman_active": true, "kinetic_energy": "Ba 49%, Te 23%, Sn 20%"}, {"frequency_cm-1": 84, "symmetry": "B1u (∥ c)", "relative_intensity": 6, "raman_active": false, "kinetic_energy": "Te 44%, Ba 33%, S 20%"}, {"frequency_cm-1": 84, "symmetry": "Ag", "relative_intensity": null, "raman_active": true, "kinetic_energy": "Ba 87%"}, {"frequency_cm-1": 85, "symmetry": "Au", "relative_intensity": null, "raman_active": false, "kinetic_energy": "S 92%", "motion": "turns SnS₄ groups"}, {"frequency_cm-1": 90, "symmetry": "B3u (∥ a)", "relative_intensity": 11, "raman_active": false, "kinetic_energy": "Ba 42%, Te 38%"}, {"frequency_cm-1": 92, "symmetry": "B1g", "relative_intensity": null, "raman_active": true, "kinetic_energy": "Ba 48%, Te 48%"}, {"frequency_cm-1": 94, "symmetry": "B3u (∥ a)", "relative_intensity": 16, "raman_active": false, "kinetic_energy": "S 58%, Ba 20%"}, {"frequency_cm-1": 95, "symmetry": "B3g", "relative_intensity": null, "raman_active": true, "kinetic_energy": "Te 47%, Ba 46%"}, {"frequency_cm-1": 96, "symmetry": "Ag", "relative_intensity": null, "raman_active": true, "kinetic_energy": "Te 49%, Ba 31%"}, {"frequency_cm-1": 97, "symmetry": "B2u (∥ b)", "relative_intensity": 35, "raman_active": false, "kinetic_energy": "Te 56%, Ba 43%"}, {"frequency_cm-1": 97, "symmetry": "B1g", "relative_intensity": null, "raman_active": true, "kinetic_energy": "S 75%, Ba 18%", "motion": "turns SnS₄ groups"}, {"frequency_cm-1": 100, "symmetry": "B3g", "relative_intensity": null, "raman_active": true, "kinetic_energy": "S 49%, Ba 41%"}, {"frequency_cm-1": 104, "symmetry": "B2u (∥ b)", "relative_intensity": 0, "raman_active": false, "kinetic_energy": "Ba 66%"}, {"frequency_cm-1": 105, "symmetry": "B1u (∥ c)", "relative_intensity": 53, "raman_active": false, "kinetic_energy": "S 48%, Ba 33%"}, {"frequency_cm-1": 112, "symmetry": "B2u (∥ b)", "relative_intensity": 41, "raman_active": false, "kinetic_energy": "Ba 76%, S 16%"}, {"frequency_cm-1": 112, "symmetry": "Ag", "relative_intensity": null, "raman_active": true, "kinetic_energy": "Ba 38%, Sn 34%, S 19%"}, {"frequency_cm-1": 122, "symmetry": "Au", "relative_intensity": null, "raman_active": false, "kinetic_energy": "S 100%", "motion": "bends SnS₄ groups"}, {"frequency_cm-1": 134, "symmetry": "B3g", "relative_intensity": null, "raman_active": true, "kinetic_energy": "S 44%, Sn 36%, Ba 20%", "motion": "shifts SnS₄ groups"}, {"frequency_cm-1": 136, "symmetry": "B1u (∥ c)", "relative_intensity": 45, "raman_active": false, "kinetic_energy": "S 77%, Ba 22%"}, {"frequency_cm-1": 140, "symmetry": "B2g", "relative_intensity": null, "raman_active": true, "kinetic_energy": "S 100%", "motion": "bends SnS₄ groups"}, {"frequency_cm-1": 144, "symmetry": "B3u (∥ a)", "relative_intensity": 30, "raman_active": false, "kinetic_energy": "S 73%, Sn 22%", "motion": "bends SnS₄ groups"}, {"frequency_cm-1": 146, "symmetry": "B1g", "relative_intensity": null, "raman_active": true, "kinetic_energy": "S 74%, Sn 20%", "motion": "bends SnS₄ groups"}, {"frequency_cm-1": 152, "symmetry": "B1u (∥ c)", "relative_intensity": 10, "raman_active": false, "kinetic_energy": "S 50%, Sn 38%", "motion": "bends SnS₄ groups"}, {"frequency_cm-1": 158, "symmetry": "B2u (∥ b)", "relative_intensity": 12, "raman_active": false, "kinetic_energy": "S 77%, Sn 22%", "motion": "bends SnS₄ groups"}, {"frequency_cm-1": 161, "symmetry": "Ag", "relative_intensity": null, "raman_active": true, "kinetic_energy": "S 93%", "motion": "bends SnS₄ groups"}, {"frequency_cm-1": 177, "symmetry": "Ag", "relative_intensity": null, "raman_active": true, "kinetic_energy": "S 83%", "motion": "bends SnS₄ groups"}, {"frequency_cm-1": 187, "symmetry": "B2u (∥ b)", "relative_intensity": 29, "raman_active": false, "kinetic_energy": "S 87%", "motion": "bends SnS₄ groups"}, {"frequency_cm-1": 187, "symmetry": "B3g", "relative_intensity": null, "raman_active": true, "kinetic_energy": "S 83%", "motion": "bends SnS₄ groups"}, {"frequency_cm-1": 370, "symmetry": "B1g", "relative_intensity": null, "raman_active": true, "kinetic_energy": "S 78%, Sn 22%", "motion": "stretches Sn–S antisymmetrically"}, {"frequency_cm-1": 370, "symmetry": "B3u (∥ a)", "relative_intensity": 71, "raman_active": false, "kinetic_energy": "S 78%, Sn 22%", "motion": "stretches Sn–S antisymmetrically"}, {"frequency_cm-1": 387, "symmetry": "Ag", "relative_intensity": null, "raman_active": true, "kinetic_energy": "S 86%", "motion": "stretches Sn–S"}, {"frequency_cm-1": 388, "symmetry": "B2u (∥ b)", "relative_intensity": 2, "raman_active": false, "kinetic_energy": "S 99%", "motion": "stretches Sn–S symmetrically"}, {"frequency_cm-1": 388, "symmetry": "B1u (∥ c)", "relative_intensity": 100, "raman_active": false, "kinetic_energy": "S 78%, Sn 21%", "motion": "stretches Sn–S antisymmetrically"}, {"frequency_cm-1": 395, "symmetry": "Ag", "relative_intensity": null, "raman_active": true, "kinetic_energy": "S 95%", "motion": "stretches Sn–S"}, {"frequency_cm-1": 400, "symmetry": "B2u (∥ b)", "relative_intensity": 54, "raman_active": false, "kinetic_energy": "S 82%, Sn 18%", "motion": "stretches Sn–S antisymmetrically"}, {"frequency_cm-1": 400, "symmetry": "B3g", "relative_intensity": null, "raman_active": true, "kinetic_energy": "S 80%, Sn 20%", "motion": "stretches Sn–S antisymmetrically"}]}, "ground_state": {"method": "r²SCAN+rVV10", "program": "dft", "energy_above_hull_meV_per_atom": 10, "magnetic_order": "none"}, "notes_on_the_results": {"notes": ["The Born charges, as means over directions and each element's atoms, are 2.71 for Ba, 2.93 for Sn, −2.37 for Te and −2.17 for S. A line's dipole needn't follow from the mean Born charges, since their principal values run from −2.96 to −1.80 for S."]}, "run_times": {"this_property": ["r²SCAN+rVV10 finite-difference Γ-point phonons with their ground state (18 atoms, 36 k-points): 1.9 min on 16 vCPUs (AMD EPYC).", "r²SCAN DFPT permittivity and Born charges with their ground state (18 atoms, 36 k-points, further k-points of its own for the field's response): 70 s on 16 vCPUs (AMD EPYC).", "Together these used 49 vCPU-minutes."]}}